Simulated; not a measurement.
{"formula": "Cs2HfBr4F2", "space_group": "I4/mmm", "property": "band gap", "method": {"name": "HSE06, without phonons or spin–orbit coupling, but for the values that name the coupling", "program": "dft"}, "notes": ["The change that spin–orbit coupling makes to the gap is from HSE06 made self-consistent with it.", "Coordinates of k are in the reciprocal axes of the conventional cell."], "structure": {"cell": {"a": 7.539, "c": 10.222}, "sites": [["Cs", "4d", 0, 0.5, 0.25], ["Hf", "2a", 0, 0, 0], ["Br", "8h", 0.2473, 0.2473, 0], ["F", "4e", 0, 0, 0.1916]], "relaxed_in": "r²SCAN+rVV10", "starting_structure": "a calculated one, made by putting other elements into a structure from the Materials Project or the Crystallography Open Database and relaxing it with the learned potential PET-OMat"}, "values": {"band_gap_eV": 4.53, "gap_type": "indirect, but nearly direct", "valence_top_at": "Γ", "conduction_bottom_at": "zone-boundary point k = (0, 0, 1)", "least_direct_gap_eV": 4.55, "least_direct_gap_at": "Γ", "band_gap_with_spin_orbit_eV": 4.5, "least_direct_gap_with_spin_orbit_eV": 4.52}, "ground_state": {"method": "r²SCAN+rVV10", "program": "dft", "energy_above_hull_meV_per_atom": 68, "band_gap_eV": 3.74, "band_gap_with_spin_orbit_eV": 3.71, "magnetic_order": "none"}, "notes_on_the_results": {"notes": ["The remaining notes are on the crystal's structure and ground state.", "The crystal's relaxation began in space group Fmmm with 9 atoms in the primitive cell, and ended within 0.03 Å of the higher symmetry of space group I4/mmm."], "on_the_method": {"known_error": "In our tests on ten ionic halides to which it gave 4 to 6 eV, HSE06 was 1.1 to 2.6 eV narrower than the measured band gap."}}, "run_times": {"this_property": ["HSE06 single point with band energies (9 atoms, 16 k-points, bands at 1 k-point): 8 s on 16 vCPUs (Intel Xeon).", "HSE06 single point (9 atoms, 16 k-points): 6 s on 16 vCPUs (AMD EPYC).", "HSE06+SOC single point (9 atoms, 16 k-points): 42 s on 16 vCPUs (Intel Xeon).", "Together these used 15 vCPU-minutes."]}}